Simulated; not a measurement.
{"formula": "Cs2KTbCl6", "space_group": "Fm-3m", "property": "orbital make-up of the electronic states", "method": {"name": "r²SCAN+rVV10, with Löwdin's projections of the states", "program": "our DFT code", "known_error": "In our tests on 61 crystals, our DFT code and VASP agreed within 0.05 eV on a centre and 1 point on a share nine times in ten, but another choice of orbitals often changes a share by 10 to 60% of itself, and typically moves a centre by 0.1 eV, or by 0.3 for an early metal's d and 0.7 for a metal's p."}, "notes": ["Our DFT code projects the states on free atoms' orbitals, made orthogonal by Löwdin's method, and our own script averages over energy, so counts and shares are approximate.", "A shell's centre is the mean energy of the middle 80% of its filled states, over all its element's atoms, and its marks are the means around their 10% and 90% points. Its count includes its share of the bonds, so a formally empty shell has one too.", "Energies are from the valence-band top, and states are counted down to −17 eV. A shell may have gaps between its marks, so its centre is a mean and needn't be a level. Weight in a distant band can pull a mark far out, and the centre too.", "The shares of the highest filled and the lowest empty state are means over any states that are degenerate with them. Those within 0.3 eV can differ, since a flatter band nearby can outweigh that state.", "The rest of the states lies in shells that aren't named, such as most elements' outer s, or in no orbital, as between the atoms. Most metals' empty p shells aren't projected on, so their neighbours' counts and shares take in part of that weight.", "The empty d shell of Cs isn't projected on, so the other atoms' shares take in part of that weight.", "The d shell of Tb is wide enough to take in part of the neighbours' states, so its weight in the filled states can be too high.", "These states are calculated without spin–orbit coupling, which would split Cs 5p.", "The remaining notes are on the crystal's structure and ground state.", "A real form can lie above another if it is made at high pressure or temperature. DFT can also misrank two forms, as r²SCAN puts rutile above anatase, and hcp Co above bcc.", "Tb is calculated as trivalent, with its 4f electrons held in the core, so their moment and levels are left out. Its PAW file is pslibrary's, regenerated with an added f projector that was set by agreement with VASP.", "The gap in r²SCAN+rVV10 is usually too narrow, but the 4f levels that are left out, above all Pr's and Tb's, can really lie inside a wide gap, and make the real one narrower still."], "structure": {"cell": {"a": 11.095}, "sites": [["Cs", "8c", 0.25, 0.25, 0.25], ["K", "4a", 0, 0, 0], ["Tb", "4b", 0.5, 0.5, 0.5], ["Cl", "24e", 0.2635, 0, 0]], "relaxed_in": "r²SCAN+rVV10", "starting_structure": "a calculated one from the Materials Project"}, "values": {"filled_shells": {"Cs 5p": {"electrons_per_atom": 6.0, "centre_eV": -6.05, "lower_mark_eV": -6.1, "upper_mark_eV": -6.0}, "K 3p": {"electrons_per_atom": 6.0, "centre_eV": -10.58, "lower_mark_eV": -10.8, "upper_mark_eV": -10.5}, "Tb 5d": {"electrons_per_atom": 1.7, "centre_eV": null, "lower_mark_eV": null, "upper_mark_eV": -1.2}, "Cl 3p": {"electrons_per_atom": 5.6, "centre_eV": -0.85, "lower_mark_eV": -1.7, "upper_mark_eV": -0.2}}, "shares_within_0.3_eV_of_the_valence_band_top_percent": {"Cl 3p": 99, "the rest": 1}, "shares_within_0.3_eV_of_the_conduction_band_bottom_percent": {"Tb 5d": 73, "Cl 3p": 8, "the rest": 19}, "shares_of_the_highest_filled_state_percent": {"Cl 3p": 100}, "shares_of_the_lowest_empty_state_percent": {"Tb 5d": 69, "Cl 3p": 9, "the rest": 22}}, "ground_state": {"method": "r²SCAN+rVV10", "program": "our DFT code", "energy_above_hull_meV_per_atom": 13, "magnetic_order_without_4f_moments": "none"}, "notes_on_the_results": {"notes": ["Part of Tb 5d lies far down, among the s bands, which pull its lower mark down to −13.1 eV, and can pull its centre too, which comes out at −3.09 eV, so neither is given as a value.", "The highest energy at which Cs 5p holds most of the states is −5.98 eV, and the next band begins 3.65 eV above that. The highest energy at which K 3p holds most of the states is −10.53 eV, and the next band begins 4.40 eV above that.", "The remaining notes are on the crystal's structure and ground state.", "Another structure of this formula, one from Alexandria in space group P2_1/c, lies 10 meV per atom below the crystal."]}, "run_times": {"this_property": ["Our DFT code, r²SCAN+rVV10 single point with density of states (10 atoms, 4×4×4 k-mesh, 9×9×9 k-mesh for the density of states): 13 s on 16 vCPUs (AMD EPYC)."]}}